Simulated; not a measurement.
{"formula": "LiMn2P3O10", "space_group": "P2_1/m", "property": "altermagnetism and spin splitting", "method": {"name": "r²SCAN+U (U = 1.7 eV on Mn)", "program": "dft", "known_error": "Its classing of a given order agreed with a second analysis for all 137 antiferromagnets in our tests, and r²SCAN overstated the largest splitting by 40% in the one metal that we set against photoemission (Yang et al., arXiv:2405.12575)."}, "notes": ["These values belong to the calculated collinear order, which may well not be the real one, and another order would have others.", "In the calculated order, spins are opposed in all of the Mn–Mn pairs at 3.23 Å and in none at 3.33 Å. The real crystal's pattern can be another.", "The remaining notes are on the crystal's structure and ground state.", "In our tests on oxides of divalent Mn or Ni, the gap in r²SCAN with a U was mostly too narrow, by up to 1.8 eV.", "r²SCAN+U can choose the wrong magnetic order, or give one to a crystal that really has none."], "caution": "Some of these results are doubtful; see the notes after them.", "structure": {"cell": {"a": 4.645, "b": 8.702, "c": 9.149, "beta": 97.39}, "sites": [["Li", "2a", 0, 0, 0], ["Mn", "4f", 0.0346, 0.0642, 0.3318], ["P", "2e", 0.3315, 0.25, 0.8247], ["P", "2e", 0.4579, 0.25, 0.1378], ["P", "2e", 0.598, 0.25, 0.5365], ["O", "2e", 0.3002, 0.25, 0.4466], ["O", "2e", 0.5562, 0.25, 0.9721], ["O", "2e", 0.554, 0.25, 0.709], ["O", "2e", 0.7493, 0.25, 0.2345], ["O", "4f", 0.1595, 0.1038, 0.8186], ["O", "4f", 0.231, 0.6039, 0.4829], ["O", "4f", 0.2825, 0.1044, 0.1495]], "relaxed_in": "r²SCAN+U (U = 1.7 eV on Mn)", "starting_structure": "a calculated one from the Materials Project"}, "values": {"is_altermagnet": true, "largest_spin_moment_within_a_sphere_μB": 4.25, "wave_type": "d", "mean_splitting_in_the_top_1_eV_of_filled_states_eV": 0.005, "mean_splitting_in_the_bottom_1_eV_of_empty_states_eV": 0.005, "largest_splitting_in_those_filled_states_eV": 0.025, "is_clearly_below_other_sorts_of_order": false, "best_other_order_less_best_altermagnet_meV_per_magnetic_atom": 0.0}, "ground_state": {"method": "r²SCAN+U", "program": "dft", "energy_above_hull_meV_per_atom": 0, "magnetic_order": "antiferromagnetic"}, "notes_on_the_results": {"notes": ["It is an altermagnet, of d-wave type. No translation or inversion takes one spin's atoms to the other's, but a twofold screw rotation does. So the two spins' bands are split, with a sign that changes across two surfaces through Γ. Of the orders that were searched, the best that isn't an altermagnet lies within 0.5 meV per Mn of it, which is too close to rank. That compares the best order of each sort on the structure and k-points of the search's rougher runs, and so leaves out what each gains by relaxing. The two oppose about the same shares of the near pairs of spins, so a list of orders by those shares may show them as one. An order that alternates from cell to cell is no altermagnet. For each of the 7 distinct ways to double the cell, the one that is most like this order was also run, with no atom moved from this order's own relaxed structure. The lowest of those, which alternates across the (001) planes, lies within 0.5 meV per Mn of it, which is too close to rank. The energy that is given for the best other order counts the lowest of the doubled cells too.", "The splittings leave out spin–orbit coupling, and are between each band and the same band of the other spin at its k-point. A mean splitting is over a mesh of 251 k-points that is skewed to keep off the planes where symmetry allows no splitting. The largest splitting found in the top 1 eV of the filled states is 0.025 eV, between −0.19 and −0.16 eV from the valence top, at a point near k = (0.39, 0.25, −0.11). Bands are paired in order of energy, which understates a splitting where they cross. Here k is in the reciprocal axes of the conventional cell."]}, "run_times": {"this_property": ["r²SCAN+U single point with band energies (32 atoms, 108 k-points, bands at 125 k-points, spin-polarised): 89 s on 16 vCPUs (Intel Xeon).", "r²SCAN+U single point, 8 runs (spin-polarised): from 25 s to 69 s (both of those: 64 atoms, 32 k-points) on 16 vCPUs (Intel Xeon), summing to 6.0 min.", "Together these used 2.0 vCPU-hours."]}}